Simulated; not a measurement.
{"formula": "SrYCuTe2S", "space_group": "Cmcm", "property": "refractive index and optical absorption", "method": {"name": "r²SCAN+rVV10 by independent particles, moved to HSE06's gap, without excitons, local fields, phonons or spin–orbit coupling", "program": "dft", "known_error": "In our tests on 54 crystals with direct gaps over 1.2 eV, it missed the refractive index measured below the gap by 3% on average, while Abbe numbers were about a quarter too high, and absorption near the edge was often only half the measured."}, "notes": ["If p, d or f levels of Te form a band edge, spin–orbit coupling mixes them, which can brighten a weak or forbidden transition, though not one that parity forbids, and can shrink the spread between polarisations.", "The onsets share the error of HSE06's gap. In our tests on 80 compounds of Cu or Ag, HSE06 missed the measured gap by 0.35 eV on average, and was usually too narrow.", "Coordinates of k are in the reciprocal axes of the conventional cell.", "The remaining notes are on the crystal's structure and ground state.", "r²SCAN+rVV10 puts Cu's and Ag's filled d levels too high, so such a compound's gap is typically 0.6 to 1.1 eV too narrow, and can close.", "With spin–orbit coupling a gap in r²SCAN+rVV10 is usually too narrow, so it needn't be nearer the real one than the gap without."], "caution": "Some of these results are doubtful; see the notes after them.", "values": {"refractive_index_at_long_wavelengths": 2.8, "electronic_permittivity": 7.85, "refractive_index_at_589_nm": 3.21, "refractive_index_at_589_nm_by_polarisation": {"along a": 3.25, "along b": 3.31, "along c": 3.06}, "birefringence_at_long_wavelengths": 0.078, "birefringence_at_589_nm": 0.246, "abbe_number": null, "onset_of_direct_absorption_at_1_per_μm_eV": 1.79, "onset_above_band_gap_eV": 0.54, "onset_of_direct_absorption_at_10_per_μm_eV": 2.92, "direct_absorption_at_589_nm_per_μm": 2.8, "efficiency_of_an_ideal_solar_cell_0.5_μm_thick_by_direct_absorption_percent": 16.2}, "structure": {"cell": {"a": 4.191, "b": 14.253, "c": 10.485}, "sites": [["Sr", "4c", 0, 0.2793, 0.25], ["Y", "4a", 0, 0, 0], ["Cu", "4c", 0, 0.5212, 0.25], ["Te", "8f", 0, 0.3538, 0.5656], ["S", "4c", 0, 0.9357, 0.25]], "relaxed_in": "r²SCAN+rVV10", "starting_structure": "a calculated one from the Open Quantum Materials Database"}, "ground_state": {"method": "r²SCAN+rVV10", "program": "dft", "energy_above_hull_meV_per_atom": 25, "magnetic_order": "none"}, "notes_on_the_results": {"notes": ["Every transition is moved up by 0.44 eV, which makes the least direct gap 1.75 eV, as in HSE06. The band gap in HSE06 is 1.25 eV, and without phonons nothing is absorbed between the two.", "The transition across r²SCAN+rVV10's least direct gap, at the zone-boundary point k = (0, 1, 0), is weak: its Kane energy 2|p|²/m is 0.17 eV, as a mean over polarisations (0.39 along a, 0.00 along b and 0.12 along c). That is summed over the 2 transitions within about 0.03 eV of the lowest. The first transition at that point whose mean Kane energy is 1 eV or more lies 1.24 eV higher.", "Some polarisation reaches 1 per μm at 1.76 eV, and at 2.31 eV all of them do, a spread of 0.55 eV. By axis, it is first reached at 1.76 eV along a, 1.98 eV along b and 2.31 eV along c.", "Up to 9 eV, the mean ε₂, smoothed, has peaks of 10 at 3.9 eV and 9.1 at 5.8 eV.", "Light of 589 nm lies above the direct gap, so the index there is the real part of a complex one, which we haven't tested and which can change fast with the wavelength. The mean index rises by 0.1403 from 656 to 486 nm, for an Abbe number of 15.7, which doesn't count, since the crystal absorbs at or near those wavelengths.", "Sunlight (AM1.5G) offers 37.6 mA/cm² above the band gap of 1.25 eV, of which a film 500 nm thick on a mirror, with no reflection at its front, absorbs 18.8 by direct transitions. With only the radiative loss of a perfect absorber with that gap, a film's efficiency would be 16.2%. With so indirect a gap a real film also absorbs with a phonon's help, as silicon does, and could be far more efficient.", "Spin–orbit coupling, which is left out, narrows the least direct gap by 0.13 eV, and may move the onsets by as much."]}, "run_times": {"this_property": ["HSE06 single point with band energies (12 atoms, 81 k-points, bands at 5 k-points): 55 s on 16 vCPUs (AMD EPYC).", "HSE06 single point (12 atoms, 81 k-points): 2.3 min on 16 vCPUs (AMD EPYC).", "r²SCAN+rVV10 single point with independent-particle optics, 2 runs (12 atoms, 120 k-points): 49 s (1 k-point for the optics, 39 empty bands) and 14 min (77 empty bands) on 4 vCPUs (AMD EPYC).", "Together these used 1.8 vCPU-hours."]}}